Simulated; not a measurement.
{"formula": "NaCa4F10", "space_group": "C2/m", "property": "band gap", "method": {"name": "HSE06, without phonons or spin–orbit coupling", "program": "dft", "known_error": "We have no test on such magnets, and in our tests on 44 magnetic insulators of 3d metals HSE06 missed the measured gap by 0.7 eV on average."}, "notes": ["The least direct gap is taken within one spin.", "Coordinates of k are in the reciprocal axes of the conventional cell.", "The remaining notes are on the crystal's structure and ground state.", "r²SCAN can choose the wrong magnetic order, or give one to a crystal that really has none."], "caution": "The crystal's structure or ground state is in some doubt; see the notes after the results.", "structure": {"cell": {"a": 6.575, "b": 3.911, "c": 15.519, "beta": 94.65}, "sites": [["Na", "2a", 0, 0, 0], ["Ca", "4i", 0.1844, 0, 0.6014], ["Ca", "4i", 0.4464, 0, 0.1961], ["F", "4i", 0.1021, 0, 0.146], ["F", "4i", 0.1595, 0, 0.4493], ["F", "4i", 0.2093, 0, 0.753], ["F", "4i", 0.3825, 0, 0.0399], ["F", "4i", 0.4717, 0, 0.3479]], "relaxed_in": "r²SCAN", "starting_structure": "a calculated one from the Alexandria database"}, "values": {"band_gap_eV": 2.81, "gap_type": "indirect", "valence_top_at": "zone-boundary point k = (1, 0, −0.5)", "conduction_bottom_at": "zone-boundary point k = (0, 0, 0.5)", "least_direct_gap_eV": 2.89, "least_direct_gap_at": "zone-boundary point k = (1, 0, −0.5)", "sizes_of_the_largest_moments_within_atomic_spheres_μB": {"F": 0.47}}, "ground_state": {"method": "r²SCAN", "program": "dft", "energy_above_hull_meV_per_atom": 20, "band_gap_eV": 1.38, "magnetic_order": "ferromagnetic", "kind_of_order_is_decided_in_this_method": false}, "notes_on_the_results": {"notes": ["Both edges belong to the minority spin.", "The remaining notes are on the crystal's structure and ground state.", "The crystal's relaxation began in space group R-3m with 15 atoms in the primitive cell, and didn't keep that symmetry.", "The magnetic order is undecided, since the lowest states are too close to rank with confidence.", "The gap depends on the order: in r²SCAN and on the same k-points, another state, with opposed spins and no net moment, has a gap that is 0.09 eV wider."]}, "run_times": {"this_property": ["HSE06 single point with band energies (15 atoms, 36 k-points, bands at 4 k-points, spin-polarised): 60 s on 16 vCPUs (Intel Xeon)."]}}